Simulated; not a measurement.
{"formula": "BaCu2GeS4", "space_group": "P3_121", "property": "surface energy and band edges", "of": {"face": "(1 0 -1 2)", "termination": "CuS2, with Ge at 0.19 Å beneath it as cut"}, "method": {"name": "r²SCAN on a slab, with HSE06 for the band edges that are marked so", "program": "dft", "known_error": "In our tests on ten faces, ionisation energies were on average 0.4 eV off in HSE06 and 0.8 in r²SCAN, and up to 1.1 and 1.7 too low (MgO), and seven faces' affinities 0.3 and 0.4 eV off on average, and up to 0.9 and 1.2; the surface energy is untested."}, "notes": ["The cut breaks 6.8 Ba–S (3.16 to 3.25 Å), 6.8 Cu–S (2.33 to 2.39 Å) and 1.7 Ge–S (2.24 Å) bonds per nm², for the two new faces together.", "The slab is bare and stoichiometric. A learned potential (PET-OMat) chose its cut and starting positions, from which r²SCAN relaxed it, with its middle held. A reconstruction may have been missed.", "The remaining notes are on the crystal's structure and ground state.", "A measured crystal that otherwise matches it is reported with a distortion to a lower symmetry, which the calculated one lacks.", "r²SCAN puts Cu's and Ag's filled d levels too high, so such a compound's gap is typically 0.6 to 1.1 eV too narrow, and can close."], "caution": "Some of these results are doubtful; see the notes after them.", "structure": {"cell": {"a": 6.229, "c": 15.446}, "sites": [["Ba", "3a", 0.4318, 0, "1/3"], ["Cu", "6c", 0.0684, 0.4218, 0.4221], ["Ge", "3b", 0.2886, 0, "5/6"], ["S", "6c", 0.0461, 0.5306, 0.0528], ["S", "6c", 0.0944, 0.7632, 0.498]], "relaxed_in": "r²SCAN", "starting_structure": "a measured one from the Crystallography Open Database", "slab": {"atoms": 120, "thickness_A": 22.1, "surface_cell": {"a": 6.23, "b": 18.84, "gamma": 90.0}}}, "values": {"surface_energy_J_per_m2": 0.53, "ionisation_energy_eV": 4.87, "electron_affinity_eV": 3.42, "ionisation_energy_hse06_eV": 5.48, "electron_affinity_hse06_eV": 3.09, "gap_at_face_eV": 1.46, "tensile_surface_stress_averaged_over_directions_N_per_m": 0.0, "outer_atoms_move_out_from_slab_middle_A": {"S": 0.1, "Cu": -0.88}}, "ground_state": {"method": "r²SCAN", "program": "dft", "energy_above_hull_meV_per_atom": 0, "magnetic_order": "none"}, "notes_on_the_results": {"notes": ["Relaxing forms new Cu–S bonds of 2.17 Å in place of severed ones.", "It moves Cu atoms by up to 2.2 Å, so the values are of a face that has rearranged, and may no longer end as it was cut.", "The remaining notes are on the crystal's structure and ground state.", "The crystal's relaxation began in space group P3_1 with 24 atoms in the primitive cell, and ended within 0.03 Å of the higher symmetry of space group P3_121."]}, "run_times": {"this_property": ["The learned potential PET-OMat, first guess at the structure, which DFT may not use (24 atoms): 10 s on 4 vCPUs (AMD EPYC).", "The learned potential PET-OMat, screening and relaxations of candidate slabs, 4 runs: from 86 s (at most 128 atoms, 1 face) to 7.3 min (at most 128 atoms, 13 faces) on 16 vCPUs (AMD EPYC), summing to 16 min.", "r²SCAN relaxation in a fixed cell, 10 runs (cell with vacuum): from 38 s (48 atoms, 6 k-points, 5 steps) to 6.0 min (144 atoms, 4 k-points, 7 steps) on 16 vCPUs (AMD EPYC), summing to 20 min.", "r²SCAN single point, 22 runs: from 20 s (72 atoms, 2 k-points, cell with vacuum) to 9.3 min (144 atoms, 18 k-points, cell with vacuum) on 16 vCPUs, summing to 42 min.", "r²SCAN single point, 4 runs: from 28 s (24 atoms, 40 k-points) to 42 s (48 atoms, 2 k-points, cell with vacuum) on 4 vCPUs (AMD EPYC), summing to 2.3 min.", "r²SCAN single point with band energies, 5 runs (cell with vacuum): from 2.5 min (72 atoms, 8 k-points, bands at 14 k-points) to 8.0 min (144 atoms, 5 k-points, bands at 11 k-points) on 16 vCPUs (AMD EPYC), summing to 22 min.", "r²SCAN single point with band energies (24 atoms, 36 k-points, bands at 1 k-point): 14 s on 4 vCPUs (AMD EPYC).", "HSE06 single point with band energies (24 atoms, 36 k-points, bands at 1 k-point): 1.9 min on 16 vCPUs (AMD EPYC).", "HSE06 single point, 4 runs (cell with vacuum): from 63 s (48 atoms, 2 k-points) to 9.1 min (96 atoms, 3 k-points) on 16 vCPUs (AMD EPYC), summing to 14 min.", "Together these used 31 vCPU-hours.", "These runs were for 5 cuts of its faces together."]}}